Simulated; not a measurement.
{"formula": "Rb2NbI5Br", "space_group": "I4mm", "property": "electric field gradients and quadrupole couplings", "method": {"name": "r²SCAN+rVV10", "program": "dft", "known_error": "In our tests on 74 crystals, none a known magnet or with a U, 83 quadrupole couplings lay typically 10% from the measured ones, but small ones can be far off, and in four salts with nearly degenerate d orbitals Fe's Mössbauer splittings were mostly 1.6 to 3 times too large."}, "notes": ["The gradients are for atoms at rest. Vzz is the tensor's principal value of largest size. A coupling is the size of eQVzz/h, for the isotope's tabulated quadrupole moment Q (Stone, IAEA, INDC(NDS)-0833, 2021). A site's number counts its element's sites in the structure's order.", "Spin–orbit coupling is left out, which can move the gradients at and beside I. In our tests it moved some heavy elements' by next to nothing, and Bi's in Bi₂Se₃ by over half.", "The gradients are those of the magnetic state, whose order, uneven filling of the orbitals or slight distortion can give a site a gradient or an asymmetry that the structure's symmetry forbids. Where it makes a site's atoms differ, the largest is given. An NQR line leaves out the hyperfine field of that order, which would split it.", "The remaining notes are on the crystal's structure and ground state.", "Without a U, the gap in r²SCAN+rVV10 of a compound with moments on an open d shell can be several times too narrow.", "r²SCAN+rVV10 can choose the wrong magnetic order, or give one to a crystal that really has none."], "values": {"sites": {"Rb": {"Vzz_1e21_V_per_m2": -0.51, "asymmetry": 0.45, "isotope": "87Rb", "quadrupole_coupling_size_MHz": 1.66, "highest_NQR_line_MHz": 0.858}, "Nb": {"Vzz_1e21_V_per_m2": 6.92, "asymmetry": 0.0, "isotope": "93Nb", "quadrupole_coupling_size_MHz": 53.5, "highest_NQR_line_MHz": 8.92}, "I1": {"Vzz_1e21_V_per_m2": 19.8, "asymmetry": 0.0, "isotope": "127I", "quadrupole_coupling_size_MHz": 330, "highest_NQR_line_MHz": 99.0}, "I2": {"Vzz_1e21_V_per_m2": 27.2, "asymmetry": 0.15, "isotope": "127I", "quadrupole_coupling_size_MHz": 452, "highest_NQR_line_MHz": 135}, "Br": {"Vzz_1e21_V_per_m2": 11.6, "asymmetry": 0.0, "Vzz_axis": "along c (towards a neighbouring Nb)", "isotope": "79Br", "quadrupole_coupling_size_MHz": 86.5, "highest_NQR_line_MHz": 43.3}}}, "structure": {"cell": {"a": 8.384, "c": 10.107}, "sites": [["Rb", "4b", 0, 0.5, 0], ["Nb", "2a", 0, 0, 0.246], ["I", "2a", 0, 0, 0.5166], ["I", "8c", 0.2396, 0.2396, 0.2501], ["Br", "2a", 0, 0, -0.0025]], "relaxed_in": "r²SCAN+rVV10", "starting_structure": "a calculated one from the Alexandria database"}, "ground_state": {"method": "r²SCAN+rVV10", "program": "dft", "energy_above_hull_meV_per_atom": 4, "magnetic_order": "antiferromagnetic"}, "notes_on_the_results": {"notes": ["By Löwdin's projections, Br's p orbital along the axis of Vzz holds 1.70 electrons, and the two across it 1.82 each on average. These counts move charge from anions to cations, so they compare only between sites with like neighbours, and to about 0.03 electron. In our tests an imbalance of under 0.2 electron followed the gradient poorly."]}, "run_times": {"this_property": ["r²SCAN+rVV10 single point with electric field gradients (18 atoms, 64 k-points, spin-polarised): 2.0 min on 16 vCPUs (Intel Xeon).", "r²SCAN+rVV10 single point (18 atoms, 64 k-points, spin-polarised): 3.3 min on 16 vCPUs (Intel Xeon).", "Together these used 85 vCPU-minutes."]}}